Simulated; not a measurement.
{"material": "amorphous Nb₀.₉Ga₀.₁O₂.₄ on InGaAs₂", "family": "amorphous insulators on silicon, germanium and other cubic channels", "design": {"channel": "InGaAs2", "host": "Nb", "guest": "Ga", "share": 0.1, "nitrogen": 0}, "what": "one cell of amorphous Nb₀.₉Ga₀.₁O₂.₄", "formula": "Ga3Nb27O72", "method": "Quenched from the melt with the learned potential PET-MAD, which also gave the vibrations, and relaxed with its cell in r²SCAN (our DFT code). The gap with vibrations is from one snapshot, so its difference from the gap at rest is noisy. A gap is at Γ. It passes over one filled level for every 20 anions, and up to as many empty ones that are spread over fewer than ten atoms. The number of empty levels that are passed over is 0 in r²SCAN, 0 in HSE06, and in dielectric-dependent PBE0 0 at rest and 1 in the snapshot. So those four gaps may not all end on the same level. With no empty level passed over in each, and the same filled ones, the gaps would be 3.39, 4.42, 5.07 and 4.63 eV. Our DFT code is version 0.2.0, and VASP is version 6.6.1, in our patched build r10. PET-MAD gives forces in two ways, as the gradient of its energy and by a quicker direct prediction, which needn't agree with it. This cell was quenched with the gradient, and the glasses in the method's own check against measurements with the direct forces. The optical permittivity is from r²SCAN in VASP.", "check_against_measurements": {"summary": "This method failed its check, against internal photoemission from one group on 12 channels and photoemission from seven groups on silicon. Between channels, a change in the insulator's conduction edge over the channel's valence edge was 0.68 eV off (root mean square), where 0.5 was allowed and predicting no change gives 0.70. A change of insulator was 0.69 eV off for electrons, against 0.64, and 0.87 for holes, against 0.92. Without silica, both were about twice as far off as predicting no change. Against internal photoemission, the conduction edges of insulators other than silica lay 0.5 eV too low on silicon, on average, and 0.5 eV too high on germanium. Barriers for holes were 0.7 eV too high on average, and Al₂O₃'s and HfO₂'s on silicon 0.9 to 2.3 eV too high. Nine of the alloy channels weren't compared, SiGe among them. The channel's gap, which the barrier for electrons subtracts, is unchecked, as are the density, the permittivity and the bonds.", "properties": {}}, "caveats": ["By our own rule, a cell is partly crystallised if its cations' strongest Bragg peak is over half a perfect crystal's. Glassy ones have 0.15 to 0.4 of it, and some lie between.", "The hybrid's gaps of these glasses can miss those of real films by about 2 eV either way. Silica's is 9.9 eV against a measured 8.9 (Afanas'ev and Stesmans, 2000)."], "quench_ps": 13.8, "partly_crystallised": false, "density_g_cm3": 4.067, "optical_permittivity_zz": 4.21, "gap_ev": {"r2scan": 3.393, "hse06": 4.416, "dielectric_dependent_pbe0": 5.066, "dielectric_dependent_pbe0_with_vibrations": 4.905}, "cations": {"Ga": {"anions_around": 4.0, "median_bond_angstrom": 1.83}, "Nb": {"anions_around": 5.407, "median_bond_angstrom": 1.946}}, "largest_force_left_ev_angstrom": 0.029, "structure_from_learned_potential": {"lattice_angstrom": [[11.677, 0.0, 0.0], [0.0, 11.677, 0.0], [0.0, 0.0, 11.677]], "sites_fractional": [["O", 0.1011, 0.6356, 0.9709], ["O", 0.2189, 0.3899, 0.4335], ["O", 0.5834, 0.4889, 0.0643], ["O", 0.8046, 0.1067, 0.3643], ["Nb", 0.5978, 0.9023, 0.5225], ["Nb", 0.8894, 0.3677, 0.6057], ["O", 0.0966, 0.1144, 0.7639], ["Nb", 0.1012, 0.7494, 0.6653], ["O", 0.3027, 0.7048, 0.2951], ["O", 0.7695, 0.8694, 0.5493], ["Nb", 0.4601, 0.1816, 0.0291], ["O", 0.6176, 0.1928, 0.0275], ["O", 0.16, 0.09, 0.5402], ["O", 0.0851, 0.9153, 0.6698], ["O", 0.4335, 0.7553, 0.7521], ["Nb", 0.2752, 0.5336, 0.3781], ["Nb", 0.1171, 0.7914, 0.0023], ["Nb", 0.484, 0.9302, 0.8163], ["O", 0.3465, 0.4767, 0.9575], ["Nb", 0.9198, 0.1501, 0.2625], ["O", 0.7457, 0.4569, 0.6247], ["O", 0.0454, 0.2642, 0.5584], ["O", 0.3492, 0.4845, 0.2467], ["Ga", 0.1102, 0.0097, 0.4121], ["O", 0.1432, 0.7998, 0.8333], ["O", 0.9962, 0.7099, 0.549], ["O", 0.3336, 0.2473, 0.921], ["O", 0.8754, 0.5437, 0.9188], ["O", 0.4245, 0.1017, 0.1591], ["O", 0.7847, 0.6199, 0.4622], ["O", 0.9609, 0.0123, 0.4862], ["O", 0.071, 0.1023, 0.2923], ["O", 0.6458, 0.9931, 0.8041], ["Nb", 0.8298, 0.9226, 0.4138], ["O", 0.9608, 0.4735, 0.499], ["O", 0.6835, 0.6803, 0.9692], ["O", 0.8203, 0.1305, 0.8876], ["O", 0.5141, 0.9372, 0.6533], ["O", 0.5424, 0.5454, 0.6509], ["O", 0.6713, 0.2405, 0.7439], ["O", 0.5361, 0.8459, 0.1738], ["Nb", 0.6853, 0.6242, 0.598], ["Nb", 0.0013, 0.0952, 0.6326], ["Ga", 0.7487, 0.1087, 0.0229], ["O", 0.7914, 0.4362, 0.0968], ["O", 0.9466, 0.4166, 0.7409], ["O", 0.9485, 0.312, 0.2684], ["Nb", 0.91, 0.8167, 0.1768], ["O", 0.2708, 0.8093, 0.0629], ["Nb", 0.643, 0.819, 0.0586], ["Nb", 0.1661, 0.9725, 0.8121], ["O", 0.5601, 0.1651, 0.3441], ["O", 0.0292, 0.4393, 0.0508], ["O", 0.681, 0.9214, 0.3646], ["O", 0.1333, 0.9636, 0.9661], ["O", 0.1571, 0.8683, 0.4237], ["O", 0.3209, 0.5306, 0.741], ["O", 0.9331, 0.5723, 0.2615], ["Nb", 0.3028, 0.3732, 0.8326], ["Nb", 0.9299, 0.4388, 0.1681], ["O", 0.9551, 0.8243, 0.0203], ["O", 0.3186, 0.9628, 0.7825], ["O", 0.315, 0.1659, 0.4051], ["Ga", 0.1536, 0.7585, 0.3221], ["O", 0.1247, 0.6114, 0.381], ["O", 0.7195, 0.9538, 0.0423], ["O", 0.4344, 0.6527, 0.1188], ["O", 0.0779, 0.7731, 0.1843], ["Nb", 0.7561, 0.0929, 0.7509], ["O", 0.3725, 0.5772, 0.49], ["O", 0.7666, 0.7522, 0.1604], ["O", 0.8747, 0.2048, 0.6558], ["O", 0.5701, 0.3033, 0.5489], ["O", 0.4598, 0.3545, 0.766], ["O", 0.5747, 0.7422, 0.5349], ["O", 0.5307, 0.8373, 0.9389], ["Nb", 0.6653, 0.2015, 0.4645], ["O", 0.432, 0.3237, 0.1056], ["O", 0.6769, 0.0757, 0.5644], ["Nb", 0.5981, 0.3729, 0.699], ["O", 0.4603, 0.0571, 0.9143], ["Nb", 0.4179, 0.0742, 0.3269], ["O", 0.2428, 0.7157, 0.6145], ["O", 0.0539, 0.6175, 0.7531], ["O", 0.9099, 0.7853, 0.3539], ["O", 0.8619, 0.1573, 0.1178], ["O", 0.3424, 0.9351, 0.2653], ["Nb", 0.2074, 0.2533, 0.5261], ["Nb", 0.4282, 0.4878, 0.0941], ["Nb", 0.9393, 0.6141, 0.4269], ["Nb", 0.027, 0.5149, 0.8747], ["O", 0.75, 0.6873, 0.7121], ["Nb", 0.3767, 0.7953, 0.1815], ["O", 0.6618, 0.4562, 0.8409], ["O", 0.4776, 0.9706, 0.4366], ["O", 0.8962, 0.962, 0.2321], ["O", 0.787, 0.3022, 0.4686], ["O", 0.1445, 0.401, 0.8509], ["Nb", 0.7156, 0.5258, 0.9677], ["O", 0.2685, 0.2927, 0.6603], ["Nb", 0.3948, 0.637, 0.6596], ["O", 0.8855, 0.0037, 0.7034]]}, "structure_after_r2scan": {"lattice_angstrom": [[11.732, 0.02, -0.015], [0.02, 11.55, -0.197], [-0.015, -0.197, 11.664]], "sites_fractional": [["O", 0.103, 0.6373, 0.9691], ["O", 0.2224, 0.3903, 0.4358], ["O", 0.5869, 0.4867, 0.068], ["O", 0.8063, 0.1062, 0.364], ["Nb", 0.5977, 0.904, 0.5203], ["Nb", 0.8893, 0.3672, 0.6032], ["O", 0.0976, 0.1209, 0.7679], ["Nb", 0.0995, 0.7495, 0.6677], ["O", 0.3037, 0.7064, 0.2956], ["O", 0.7685, 0.8731, 0.5504], ["Nb", 0.4605, 0.1803, 0.0306], ["O", 0.6171, 0.1901, 0.0404], ["O", 0.1639, 0.0897, 0.5417], ["O", 0.0872, 0.9195, 0.6729], ["O", 0.4357, 0.7607, 0.7499], ["Nb", 0.276, 0.5324, 0.3792], ["Nb", 0.1163, 0.7965, 0.0041], ["Nb", 0.4854, 0.9308, 0.8097], ["O", 0.3498, 0.4785, 0.9603], ["Nb", 0.9233, 0.1443, 0.2627], ["O", 0.7441, 0.455, 0.6259], ["O", 0.0458, 0.2643, 0.559], ["O", 0.3505, 0.4856, 0.247], ["Ga", 0.1124, 0.0064, 0.413], ["O", 0.139, 0.8047, 0.8356], ["O", 0.9945, 0.7119, 0.5485], ["O", 0.3323, 0.2475, 0.9205], ["O", 0.8767, 0.5485, 0.9252], ["O", 0.4195, 0.0978, 0.1553], ["O", 0.7849, 0.616, 0.4629], ["O", 0.9631, 0.0124, 0.4866], ["O", 0.0738, 0.0971, 0.2937], ["O", 0.6509, 0.9828, 0.7937], ["Nb", 0.8298, 0.9224, 0.4155], ["O", 0.9606, 0.4716, 0.4972], ["O", 0.6744, 0.6781, 0.967], ["O", 0.8123, 0.1361, 0.8882], ["O", 0.5057, 0.9451, 0.6455], ["O", 0.5426, 0.5457, 0.6528], ["O", 0.6667, 0.236, 0.7395], ["O", 0.5312, 0.8563, 0.1754], ["Nb", 0.6846, 0.6231, 0.5975], ["Nb", 0.004, 0.0968, 0.6349], ["Ga", 0.7483, 0.1071, 0.0247], ["O", 0.7935, 0.4297, 0.0939], ["O", 0.9454, 0.4187, 0.7401], ["O", 0.9519, 0.3082, 0.2658], ["Nb", 0.9078, 0.8081, 0.177], ["O", 0.271, 0.8087, 0.0637], ["Nb", 0.6369, 0.8205, 0.0585], ["Nb", 0.1653, 0.978, 0.8177], ["O", 0.5608, 0.1661, 0.3381], ["O", 0.0299, 0.4372, 0.0484], ["O", 0.6823, 0.9195, 0.3634], ["O", 0.1325, 0.9691, 0.973], ["O", 0.1519, 0.8621, 0.4295], ["O", 0.3232, 0.5327, 0.7433], ["O", 0.9324, 0.5716, 0.2588], ["Nb", 0.3038, 0.3722, 0.8329], ["Nb", 0.9314, 0.4333, 0.1651], ["O", 0.9539, 0.8229, 0.0224], ["O", 0.3161, 0.9635, 0.7889], ["O", 0.3175, 0.1683, 0.4069], ["Ga", 0.1534, 0.7548, 0.3202], ["O", 0.1252, 0.6075, 0.3782], ["O", 0.7198, 0.9512, 0.0407], ["O", 0.441, 0.6561, 0.1222], ["O", 0.0778, 0.7704, 0.1837], ["Nb", 0.7549, 0.0914, 0.7484], ["O", 0.3758, 0.5794, 0.4903], ["O", 0.7626, 0.7494, 0.1579], ["O", 0.8735, 0.2048, 0.6534], ["O", 0.5693, 0.3027, 0.5465], ["O", 0.4602, 0.3566, 0.7673], ["O", 0.5771, 0.7426, 0.5345], ["O", 0.5284, 0.8449, 0.9392], ["Nb", 0.6657, 0.1999, 0.4594], ["O", 0.431, 0.3239, 0.1068], ["O", 0.6767, 0.0768, 0.5612], ["Nb", 0.5974, 0.3724, 0.6982], ["O", 0.4684, 0.066, 0.9023], ["Nb", 0.4173, 0.0745, 0.3241], ["O", 0.24, 0.713, 0.6178], ["O", 0.0517, 0.6194, 0.7525], ["O", 0.9069, 0.7816, 0.3548], ["O", 0.867, 0.1488, 0.1172], ["O", 0.3316, 0.9394, 0.2694], ["Nb", 0.2078, 0.254, 0.5271], ["Nb", 0.4326, 0.4888, 0.0955], ["Nb", 0.9388, 0.6125, 0.4266], ["Nb", 0.0265, 0.5174, 0.8744], ["O", 0.75, 0.6913, 0.7107], ["Nb", 0.3753, 0.7971, 0.1832], ["O", 0.6664, 0.4515, 0.8419], ["O", 0.4803, 0.9695, 0.4289], ["O", 0.8971, 0.9564, 0.2343], ["O", 0.7851, 0.3036, 0.4665], ["O", 0.1462, 0.4045, 0.8498], ["Nb", 0.7173, 0.5246, 0.9701], ["O", 0.268, 0.294, 0.6633], ["Nb", 0.3942, 0.6356, 0.6596], ["O", 0.8892, 0.0058, 0.7044]]}, "run_times": ["r²SCAN and HSE06 on the channel's crystal in our DFT code (8 atoms): 279 s on 16 vCPUs (AMD EPYC).", "melt and quench of the insulator on the channel with PET-MAD, 10 runs (236 atoms): 868 to 1,286 s each on 16 vCPUs (AMD EPYC).", "r²SCAN relaxation of the stack in our DFT code, 10 runs (236 atoms): 397 to 866 s each on 16 vCPUs (AMD EPYC, Intel Xeon).", "melt, quench and vibrations of the glass with PET-MAD, on its energy's gradient, 6 runs (102 atoms): 3,285 to 3,329 s each on 4 vCPUs (AMD EPYC).", "r²SCAN relaxation of the glass in our DFT code, 6 runs (102 atoms): 168 to 467 s each on 16 vCPUs (AMD EPYC, Intel Xeon).", "levels of the glass in our DFT code, once with HSE06 and twice with dielectric-dependent PBE0, 6 runs (102 atoms): 267 to 766 s each on 16 vCPUs (AMD EPYC, Intel Xeon)."]}